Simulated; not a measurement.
{"formula": "YbAuIn2", "space_group": "Cmcm", "property": "Bader charges", "method": {"name": "r²SCAN, with Bader's analysis of the density", "program": "our DFT code", "known_error": "In our tests on over 100 crystals, our DFT code's and VASP's mean charges of an element differed by 0.01 e in the median, and by about 0.3 e at most, in perchlorates, where our DFT code's match a calculation with all the electrons."}, "notes": ["A Bader charge is not an oxidation state: in a salt it's usually smaller, and in an alloy it also counts how the atoms share the space.", "Our own script averages the atoms' charges, and gives any maximum of the density on a bond between two like atoms of a non-metal or metalloid to those atoms.", "Electrons between the atoms, as in an electride, count as an atom's unless the density has a maximum there.", "The values leave out spin–orbit coupling.", "The remaining notes are on the crystal's structure and ground state.", "r²SCAN binds trivalent Yb too weakly, by about 0.6 eV for each Yb atom beyond its usual error, and divalent YbCl₂ by 0.4, in our tests against measurement. It also puts Yb's filled 4f levels too high, which narrows the gap of a compound of divalent Yb or closes it."], "caution": "The crystal's structure or ground state is in some doubt; see the notes after the results.", "structure": {"cell": {"a": 4.557, "b": 10.771, "c": 7.557}, "sites": [["Yb", "4c", 0, 0.0762, 0.25], ["Au", "4c", 0, 0.7893, 0.25], ["In", "8f", 0, 0.3664, 0.0499]], "relaxed_in": "r²SCAN", "starting_structure": "a measured one from the Crystallography Open Database"}, "values": {"mean_charges_e": {"Yb": 1.38, "Au": -1.38, "In": 0.0}, "mean_basin_volumes_Å3": {"Yb": 17.9, "Au": 27.2, "In": 23.8}}, "ground_state": {"method": "r²SCAN", "program": "our DFT code", "energy_above_hull_meV_per_atom": 0, "magnetic_order": "none"}, "notes_on_the_results": {"notes": ["The remaining notes are on the crystal's structure and ground state.", "Spin–orbit coupling takes the ground state's density of states at the Fermi level from 0.51 to 2.65 per eV per atom. So large a change may come from a sharp peak, and is then unreliable."]}, "run_times": {"this_property": ["Our DFT code, r²SCAN single point with Bader charges (8 atoms, 540 k-points): 50 s on 4 vCPUs (AMD EPYC)."]}}